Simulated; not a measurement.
{"material": "amorphous La₄₃Ga₃₇Nb₂₀ oxide", "nominal_atomic_percent": {"Ga": 13.7, "La": 15.93, "Nb": 7.41, "O": 62.96}, "how_its_cells_were_made": "The learned potential PET-MAD-S 1.6 cooled 6 melts of about 101 atoms (starting temperature 3500 to 4100 K) at 78 to 89 K/ps, with its pressure corrected to DFT's, to 45% of their starting temperature, and then to 300 K in a few ps. VASP, in r²SCAN+rVV10 without spin, then relaxed each glass's atoms and volume at 0 K. Springs kept the hot anions from pairing. So fast a quench leaves more disorder than a real glass has, and the composition may really crystallise or unmix.", "cell": "Number 5 of 6. One cell's values scatter about the glass's.", "atoms_in_the_cell": {"Ga": 14, "La": 15, "Nb": 7, "O": 61}, "structure": {"method": "A learned potential's quench, last relaxed in r²SCAN+rVV10 by our DFT code.", "cubic_cell_side_angstrom": 11.129, "positions_angstrom": {"Ga": [[0.62, 10.19, 9.09], [3.34, 8.7, 7.66], [5.0, 7.46, 10.01], [7.95, 6.39, 0.65], [3.01, 0.87, 8.6], [10.58, 7.26, 7.68], [10.59, 1.82, 10.31], [6.03, 2.01, 7.96], [3.34, 2.31, 5.62], [2.15, 8.37, 10.87], [5.97, 10.33, 8.86], [1.59, 7.32, 5.43], [6.45, 4.5, 2.52], [1.98, 10.91, 6.08]], "La": [[4.7, 5.29, 6.4], [9.47, 2.05, 2.55], [8.28, 4.17, 8.94], [4.47, 3.32, 10.83], [2.13, 0.95, 1.42], [3.41, 9.22, 3.66], [3.43, 6.22, 1.92], [9.72, 5.85, 4.16], [10.71, 9.42, 1.41], [5.52, 0.03, 5.53], [9.17, 0.38, 7.4], [8.42, 8.46, 9.72], [7.0, 8.54, 2.87], [0.48, 3.35, 7.38], [0.21, 5.11, 0.31]], "Nb": [[10.58, 9.72, 4.73], [1.25, 3.79, 3.59], [5.9, 1.26, 2.21], [7.44, 8.07, 6.32], [7.08, 3.21, 5.32], [7.73, 0.49, 10.92], [2.42, 5.88, 8.79]], "O": [[1.39, 9.24, 5.17], [6.27, 1.74, 4.09], [0.11, 0.12, 5.97], [2.31, 6.84, 3.86], [0.86, 2.04, 3.42], [5.96, 1.33, 0.2], [8.71, 7.08, 7.65], [2.88, 3.79, 4.7], [9.14, 9.52, 5.86], [11.06, 1.34, 0.88], [8.69, 3.43, 4.48], [4.37, 6.14, 8.87], [5.34, 10.67, 2.87], [10.08, 10.9, 3.37], [9.12, 5.63, 10.62], [8.76, 2.15, 10.67], [0.95, 7.37, 0.71], [4.96, 2.74, 6.41], [7.19, 2.9, 2.03], [10.45, 8.25, 3.5], [7.7, 5.86, 2.35], [3.74, 9.66, 6.14], [9.3, 10.52, 10.58], [10.98, 7.16, 5.91], [7.79, 0.31, 1.73], [10.64, 4.35, 2.53], [7.22, 0.81, 8.96], [2.49, 5.17, 10.51], [0.42, 5.88, 8.47], [5.94, 4.46, 4.31], [11.07, 0.77, 8.87], [7.94, 7.15, 4.76], [2.06, 4.23, 1.93], [3.85, 7.92, 0.26], [2.83, 7.05, 6.79], [6.67, 6.91, 10.5], [4.8, 0.53, 8.11], [10.57, 8.92, 8.52], [7.07, 4.4, 6.75], [6.69, 9.93, 10.52], [2.7, 4.44, 7.64], [6.03, 3.4, 9.12], [4.24, 2.06, 1.94], [2.21, 7.89, 9.07], [5.91, 7.23, 6.77], [2.17, 10.37, 8.03], [4.74, 8.93, 8.87], [2.29, 1.68, 7.07], [2.9, 1.6, 10.23], [5.17, 4.86, 1.27], [7.3, 9.6, 7.73], [6.62, 9.32, 5.03], [7.21, 1.55, 6.49], [11.11, 3.49, 9.78], [8.7, 8.08, 1.0], [1.83, 10.03, 2.28], [0.27, 4.45, 5.14], [5.0, 7.66, 2.95], [1.33, 10.03, 10.77], [3.16, 0.66, 4.8], [9.45, 2.77, 7.58]]}}, "density": {"method": "The volume that VASP's r²SCAN+rVV10 gave after the learned potential's quench.", "known_error": "It was 4% from the measured density (root mean square) in 45 oxide glasses and dense films.", "g_per_cm3": 5.65}, "thermal_conductivity": {"method": "Calculated by the harmonic theory of Allen and Feldman, in r²SCAN+rVV10 without spin, by our plane-wave PAW DFT code. That relaxed the cell's atoms again at its volume, to 0.003 eV/Å, and found its force constants by perturbation theory, at 500 eV and Γ. They were interpolated to 4×4×4 wavevectors, with the long-ranged forces of the Born charges. A mode's diffusivity sums its couplings to the others by the heat flux, and we gave that sum's delta function a Gaussian's standard deviation of 0.99 meV, which is four spacings of the lower half of the modes. The modes have Bose–Einstein statistics, and the structure is frozen at every temperature. Anharmonicity, the long free paths of sound waves, any electrons' heat and a film's interfaces are left out.", "known_error": "It usually reads low, and it failed its check on films. For about 55 bulk oxide glasses at room temperature, it gave a median 0.8 of the measured value, and 0.65 to 1.1 for eight in ten. About a quarter of those were measured as diffusivities, which we multiplied by our own heat capacities. For 19 oxide and nitride films the median was 0.8 too, but that range was 0.5 to 1.6, and it predicted the changes between one laboratory's films no better than assuming none. In–Zn and In–Ga–Zn oxides read 0.45 to 0.75, and no oxide of Hf or Zr could be checked. Other temperatures are nearly unchecked, and the cold values can be much lower still, as Si₃N₄'s was at 100 K.", "at_300_k_w_per_m_k": 0.704, "along_x_y_and_z_at_300_k_w_per_m_k": [0.754, 0.637, 0.719], "by_temperature_w_per_m_k": {"100 K": 0.394, "150 K": 0.516, "200 K": 0.601, "250 K": 0.661, "300 K": 0.704, "400 K": 0.756, "500 K": 0.785, "600 K": 0.803}}, "dielectric_response": {"method": "Perturbation theory in r²SCAN+rVV10 by our DFT code, on a shifted 2×2×2 mesh, with the ions' part from the harmonic modes at Γ. One soft mode can dominate that part in a cell.", "known_error": "These weren't themselves checked against measurements. In 356 oxide cells both constants were a median 2% above those of a method in VASP, whose static constant erred by about 25% against measured oxides. That one was 1.6 to 1.8 times too high for five of nine films with much La or Zr, and only 0.4 to 0.6 of the four highest measured constants, those of Nb₂O₅, SrTa₂O₆, LaLuO₃ and a bismuth borate.", "electronic_dielectric_constant": 4.05, "static_dielectric_constant": 19.5, "mean_born_charges_e": {"Ga": 2.94, "La": 4.22, "Nb": 5.48, "O": -2.34}}, "run_times": ["r²SCAN+rVV10 relaxation, perturbation theory with a field and Allen–Feldman sums in our DFT code (97 atoms): 641 s on 16 vCPUs (AMD EPYC)."]}